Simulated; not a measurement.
{"formula": "Ba4PdPtCl2", "space_group": "P2/m", "property": "plasma frequency and Fermi velocity", "method": {"name": "r²SCAN+rVV10", "program": "The DFT code and BoltzTraP2 26.3.1", "known_error": "In our tests on 28 metals, its plasma frequencies missed the measured ones by 13% in the median and were mostly too high, most of all in the magnets Fe and FeSn, at 1.7 and 2.6 times the measured."}, "notes": ["BoltzTraP2 interpolated the bands from 216 irreducible k-points. The sums over the Fermi surface are at 300 K, without spin–orbit coupling. The plasma frequency is Drude's, unscreened. All electrons are taken to have one mean free path λ, which isn't calculated. Correlations that make electrons heavier are left out."], "structure": {"cell": {"a": 7.709, "b": 4.446, "c": 8.294, "beta": 107.93}, "sites": [["Ba", "2m", 0.2611, 0, 0.7745], ["Ba", "2n", 0.2447, 0.5, 0.2258], ["Pd", "1a", 0, 0, 0], ["Pt", "1e", 0.5, 0.5, 0], ["Cl", "1f", 0, 0.5, 0.5], ["Cl", "1g", 0.5, 0, 0.5]], "relaxed_in": "r²SCAN+rVV10", "starting_structure": "a calculated one from the Alexandria database"}, "values": {"plasma_frequency_eV": 2.81, "rms_fermi_velocity_1e5_m_per_s": 4.06, "resistivity_times_mean_free_path_1e-16_ohm_m2": 26.3, "lowest_plasma_frequency_eV": 1.35, "highest_plasma_frequency_eV": 3.33, "resistivity_times_mean_free_path_along_best_axis_1e-16_ohm_m2": 19.1, "resistivity_times_mean_free_path_along_worst_axis_1e-16_ohm_m2": 90.2}, "ground_state": {"method": "r²SCAN+rVV10", "program": "dft", "energy_above_hull_meV_per_atom": 28, "magnetic_order": "none"}, "notes_on_the_results": {"notes": ["The plasma frequency is 3.33 eV along b, 3.29 along a and 1.35 normal to the ab plane, with a root mean square of 2.81. On their own k-mesh, these sums have 0.62 states per eV and atom at the Fermi level.", "The resistivity times λ is 19.1 × 10⁻¹⁶ Ω m² along b, 19.7 along a and 90.2 normal to the ab plane, with a harmonic mean of 26.3."]}, "run_times": {"this_property": ["r²SCAN+rVV10 single point with band energies, 3 runs (8 atoms, 168 k-points): from 12 s (bands at 84 k-points) to 26 s (bands at 216 k-points) on 16 vCPUs (Intel Xeon), summing to 61 s.", "BoltzTraP2, band interpolation and Boltzmann transport, 2 runs (8 atoms, 3 bands): 3 s (84 irreducible k-points) and 3 s (216 irreducible k-points) on 4 vCPUs (Intel Xeon).", "Together these used 17 vCPU-minutes."]}}